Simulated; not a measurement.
{"formula": "MgNi2O4", "space_group": "P-1", "property": "magnetic ground state among collinear orders", "method": {"name": "r²SCAN+U (U = 2.4 eV on Ni)", "program": "dft", "known_error": "On oxides and halides with a U in our tests, it told rightly whether a magnet has a net moment or is an antiferromagnet in 158 of 184, missed measured ordered moments by 0.3 μB on average, and gave an order to 10 of 11 that really have none. Its competing phases and elements may have used any of our builds. Put on one zero, their energies agreed within 0.13 meV per atom in nine of ten, but about one magnetic run in fifty ended in another state."}, "notes": ["The moments are spins alone, and a site's is that within a sphere whose radius is about 0.4 of its atom's shortest bond.", "A label such as Ni1 counts that element's sites, in the structure's order.", "In our tests on oxides of divalent Mn or Ni, the gap in r²SCAN with a U was mostly too narrow, by up to 1.8 eV."], "caution": "Some of these results are doubtful; see the notes after them.", "values": {"magnetic_order": "antiferromagnetic", "kind_of_order_is_decided_in_this_method": true, "net_moment_μB_per_formula_unit": 0.0, "site_moments_μB": {"Ni1": [1.64, -1.64], "Ni2": [1.02, -1.02], "O1": [0.14, -0.14], "O2": [0.11, -0.11]}, "list_of_orders": [{"order": "the ground state's order (spins opposed in none of the Ni2–Ni2 pairs at 2.77 Å, all at 2.94 Å and all of the Ni1–Ni1 pairs at 4.31 Å)", "energy_meV_per_magnetic_atom": -2.0}, {"order": "spins opposed in none of the Ni2–Ni2 pairs at 2.77 Å, all at 2.94 Å and none of the Ni1–Ni1 pairs at 4.31 Å", "energy_meV_per_magnetic_atom": -1.6}, {"order": "spins opposed in none of the Ni2–Ni2 pairs at 2.77 Å, none at 2.94 Å and all of the Ni1–Ni1 pairs at 4.31 Å", "energy_meV_per_magnetic_atom": -0.6}, {"order": "spins opposed in all of the Ni2–Ni2 pairs at 2.77 Å, 1/3 at 2.94 Å and none of the Ni1–Ni1 pairs at 4.31 Å", "energy_meV_per_magnetic_atom": -0.3}, {"order": "parallel spins", "energy_meV_per_magnetic_atom": 0}]}, "structure": {"cell": {"a": 2.941, "b": 6.785, "c": 7.42, "alpha": 71.87, "beta": 88.53, "gamma": 78.7}, "sites": [["Mg", "2i", 0.1931, 0.0945, 0.1402], ["Ni", "2i", 0.0814, 0.3646, 0.7718], ["Ni", "2i", 0.3632, 0.8069, 0.5485], ["O", "2i", 0.0473, 0.3227, 0.2795], ["O", "2i", 0.2623, 0.0378, 0.6449], ["O", "2i", 0.343, 0.8026, 0.0597], ["O", "2i", 0.4414, 0.5995, 0.4271]], "relaxed_in": "r²SCAN+U (U = 2.4 eV on Ni)", "starting_structure": "a calculated one from the Alexandria database"}, "ground_state": {"method": "r²SCAN+U", "program": "dft", "energy_above_hull_meV_per_atom": 125}, "notes_on_the_results": {"notes": ["By their coarse meshes of k-points, the list's energies can be several meV off.", "Another structure of this formula, one from our own calculations in space group Imma, lies 121 meV per atom below the crystal.", "Spins are parallel out to 2.77 Å, and opposed in all of the Ni1–Ni1 pairs at 2.94 Å and in all of the Ni2–Ni2 pairs at 2.94 Å.", "This is the lowest state found from 36 collinear starts. The list's distances and energies, per Ni, are from rougher runs with fewer k-points, on the structure relaxed from parallel spins. With the two compared states relaxed and with the full k-points, this state lies 2.4 meV per Ni below parallel spins. The list leaves out further states, from −0.2 up.", "The electrons with a U may settle in several states, and this is the lowest that a search found in this cell."]}}